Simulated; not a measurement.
{"what": "The least recoil energy that knocks Co off a surface, as in sputtering and in the ion step of plasma atomic layer etching", "surface": "bare CoSi₂(111), ending in a Si–Co–Si trilayer", "kick": "It's given to the Co atom, along the outward normal.", "series": "Other records change the material, its ending, the modifier, its coverage, the kicked atoms or the angle.", "method": "Born–Oppenheimer molecular dynamics in plane-wave PAW DFT, with r²SCAN in VASP, a cutoff of 400 eV and no dipole correction. It has a shifted 2×2 mesh, Gaussian smearing of 0.2 eV, whose free energy it follows, and the PAW files Co and Si.", "search": "The kicked atoms are given one common velocity, and the rest start still, at 0 K. Velocity Verlet moves them on VASP's forces, with no thermostat and a time step that keeps each move under about 0.1 Å. As bonds stretch, the electrons are solved again from spin-polarised starts, and a lower state is taken. A trial near the threshold then goes back to about where that state became the lower. The energy that it still gains is added to the outward motion of the kicked atoms and their ligands. A trial ends once the leading atom has turned back, or has come clear, with whatever it carries, by 2.5 Å more than the covalent radii's sum and at least 4 Å, or by 0.8 Å less once it's over the whole slab and pulled by under 0.2 eV/Å. One that does neither in 1.6 ps or 700 steps, or that nears the slab's next image, counts as not leaving. One that is clear counts as leaving if it has energy to spare. That is its kinetic energy along the normal, less the binding that remains and the numerical drift of the total energy, of which a hot molecule, or one with atoms that weren't kicked, is charged only its rise's share. The binding comes from the slab and the fragment calculated apart, each neutral and as it stands. Kicks are tried until one that takes it off and one that doesn't lie within 6%. That assumes that a stronger kick never does less, which can fail where the atom runs into others or can take them with it. Where that seemed likely, a weaker kick was tried too.", "limits": "This is one site and one direction, and counts only the first flight. What leaves is taken to be neutral, and the electrons stay in their lowest state that was found. Their total spin is free to change, which a real flight may be too quick for, and would then cost more. There are no vibrations, which would spread the threshold, and no spin–orbit coupling, which would lower it for a heavy open-shell atom. It isn't the ion energy at which sputtering begins, since an ion passes on only part of its energy, and that has to be turned outwards.", "check_against_measurements": "Three thresholds in r²SCAN were checked against electron-beam damage. A threshold's largest part is the energy to free an atom, which was checked by 24 elements' cohesive energies, without zero-point or spin–orbit terms. In r²SCAN those are a mean of 0.36 eV (6%) off, and the differences between elements 0.51 eV (25%), of which 94% have the right sign. The three thresholds meet the marks that were set beforehand, and those differences miss theirs, of 20%. Neither check has a surface of this sort, so it's unchecked.", "slab": "Co₂₇Si₅₄, over 110 Å². The slab was cut from the bulk crystal, with 3 Si–Co–Si trilayers. The lowest is held at the bulk's places. Its lattice is r²SCAN+rVV10's, from our DFT code. Its free atoms were relaxed in r²SCAN in VASP, to a largest force of 0.03 eV/Å.", "threshold_in_r²SCAN": {"eV": 7.07, "between_eV": [6.795, 7.169], "found": "where the spare energy vanishes, by interpolation", "the_Co_leaves_just_above_it_as": "Co", "ratio_to_the_frozen_removal_energy": 1.11}, "the_kicked_atoms": {"about": "In r²SCAN, before the kick. Bonds are judged by distance, up to 1.25 times the covalent radii's sum, but none is counted between a compound's cations, and only one for an H on a non-metal. Bader's charges scatter by about 0.1 e between like atoms.", "kicked_mass_Da": 58.9, "depth_of_the_Co_under_the_highest_atom_Å": 0.66, "bonds_to_the_rest_Å": {"Co–Si": [2.26, 2.27, 2.27, 2.3, 2.3, 2.3, 2.3]}, "Bader_charges_e": {"the_kicked_Co": -1.13, "mean_of_the_atoms_that_hold_it": {"Si": 0.56}}}, "frozen_removal_energy": {"about": "The energy to take the kicked atoms far away with every atom frozen, theirs and the slab's, as single points on the r²SCAN structure. The slab and the free atoms are each neutral, and each the lowest that a few starting spins led to. The other methods start from r²SCAN's electronic states, and only rVV10 has long-range dispersion. Nothing relaxes, so it's more than a desorption energy.", "eV": {"r²SCAN": 6.38, "r²SCAN+rVV10": 6.6, "PBEsol": 7.75, "RPBE": 5.97}, "the_methods": "agree that it costs energy", "spread_eV": 1.77, "spread_%_of_r²SCAN's": 27.8, "moments_in_r²SCAN_μB": {"free Co": 3, "the slab that is left": 0.0}}, "trials_in_r²SCAN": [{"kick_eV": 6.795, "outcome": "Co comes clear, but would fall back", "after_fs": 208, "steps_calculated": 67, "highest_rise_Å": 4.54, "kinetic_energy_along_the_normal_eV": 0.07, "binding_that_remains_eV": 0.34, "spare_eV": -0.24, "drift_of_the_total_energy_%_of_the_kick": -0.5}, {"kick_eV": 7.169, "outcome": "Co leaves", "after_fs": 179, "steps_calculated": 61, "highest_rise_Å": 4.75, "kinetic_energy_along_the_normal_eV": 0.36, "binding_that_remains_eV": 0.31, "spare_eV": 0.08, "drift_of_the_total_energy_%_of_the_kick": -0.5}, {"kick_eV": 7.563, "outcome": "Co leaves", "after_fs": 166, "steps_calculated": 59, "highest_rise_Å": 4.92, "kinetic_energy_along_the_normal_eV": 0.72, "binding_that_remains_eV": 0.28, "spare_eV": 0.47, "drift_of_the_total_energy_%_of_the_kick": -0.4}, {"kick_eV": 9.232, "outcome": "Co leaves", "after_fs": 128, "steps_calculated": 57, "highest_rise_Å": 5.08, "kinetic_energy_along_the_normal_eV": 2.46, "binding_that_remains_eV": 0.32, "spare_eV": 2.18, "drift_of_the_total_energy_%_of_the_kick": -0.4}], "the_slowest_flight_that_left": {"about": "In r²SCAN, after the kick of 7.169 eV. The rise, the kinetic energy and the pull are along the normal, for the centre of mass of the kicked atoms with any ligands that hung on them, less any that have broken away. Their moment is that within the PAW spheres, which hold only part of it.", "columns": ["fs", "rise_Å", "kinetic_energy_eV", "the_cell's_potential_energy_eV", "pull_back_eV_per_Å", "moment_μB"], "rows": [[10.56, 0.5, 6.52, 0.64, 1.94, 0.0], [22.63, 1.04, 5.65, 1.36, 1.22, 1.43], [35.49, 1.58, 5.04, 1.84, 0.99, 1.97], [46.79, 2.02, 4.5, 2.38, 1.53, 2.11], [61.5, 2.56, 3.56, 3.27, 1.99, 2.15], [75.47, 3.0, 2.62, 4.16, 2.18, 2.14], [95.99, 3.53, 1.51, 5.35, 1.98, 2.15], [123.82, 4.04, 0.74, 6.1, 0.96, 2.54], [159.59, 4.52, 0.42, 6.11, 0.37, 2.55]], "hardest_pull_eV_per_Å": 2.18, "at_a_rise_of_Å": 3.0, "as_Co_comes_clear": {"angle_from_the_normal_deg": 1, "kinetic_energy_of_its_sideways_motion_eV": 0.0, "kinetic_energy_of_the_slab_eV": 0.52, "largest_move_of_an_atom_of_the_slab_Å": 0.14}}, "least_energy_of_a_particle_that_could_give_the_kick": {"about": "By the kinematics of one elastic head-on collision, from the r²SCAN threshold. They hold only for one direct hit from behind the atom, as by an electron that has crossed a thin foil, and aren't thresholds for a plasma's ions.", "an_ion_eV": {"He": 29.7, "Ne": 9.3, "Ar": 7.34, "Kr": 7.29, "Xe": 8.27}, "an_electron_keV": 164.0}, "tests_of_the_method": {"The frozen removal energy in r²SCAN on a shifted 3×3 mesh": {"eV": 6.4, "difference_eV": 0.02, "difference_%": 0.3}}, "structure": {"about": "In Å, with atoms counted from 0.", "cell": [[11.259, 0.0, 0.0], [-5.629, 9.75, 0.0], [0.0, 0.0, 21.6]], "symbols": ["Si", "Si", "Si", "Si", "Si", "Si", "Si", "Si", "Si", "Co", "Co", "Co", "Co", "Co", "Co", "Co", "Co", "Co", "Si", "Si", "Si", "Si", "Si", "Si", "Si", "Si", "Si", "Si", "Si", "Si", "Si", "Si", "Si", "Si", "Si", "Si", "Co", "Co", "Co", "Co", "Co", "Co", "Co", "Co", "Co", "Si", "Si", "Si", "Si", "Si", "Si", "Si", "Si", "Si", "Si", "Si", "Si", "Si", "Si", "Si", "Si", "Si", "Si", "Co", "Co", "Co", "Co", "Co", "Co", "Co", "Co", "Co", "Si", "Si", "Si", "Si", "Si", "Si", "Si", "Si", "Si"], "positions": [[3.753, 0.0, 2.0], [1.876, 3.25, 2.0], [0.0, 6.5, 2.0], [7.506, 0.0, 2.0], [5.629, 3.25, 2.0], [3.753, 6.5, 2.0], [0.0, 0.0, 2.0], [-1.876, 3.25, 2.0], [-3.753, 6.5, 2.0], [-3.753, 8.667, 2.766], [0.0, 2.167, 2.766], [-1.876, 5.417, 2.766], [0.0, 8.667, 2.766], [3.753, 2.167, 2.766], [1.876, 5.417, 2.766], [3.753, 8.667, 2.766], [7.506, 2.167, 2.766], [5.629, 5.417, 2.766], [1.876, 1.083, 3.532], [0.0, 4.333, 3.532], [-1.876, 7.584, 3.532], [5.629, 1.083, 3.532], [3.753, 4.333, 3.532], [1.876, 7.584, 3.532], [9.382, 1.083, 3.532], [7.506, 4.333, 3.532], [5.629, 7.584, 3.532], [0.005, 8.663, 5.05], [3.758, 2.164, 5.05], [1.882, 5.414, 5.051], [3.759, 8.663, 5.05], [7.51, 2.164, 5.05], [5.634, 5.413, 5.05], [-3.748, 8.664, 5.05], [0.006, 2.163, 5.05], [-1.871, 5.413, 5.051], [-1.872, 7.581, 5.849], [1.883, 1.081, 5.848], [0.004, 4.328, 5.849], [1.883, 7.583, 5.849], [5.633, 1.082, 5.847], [3.759, 4.33, 5.847], [5.635, 7.578, 5.848], [9.385, 1.081, 5.847], [7.509, 4.33, 5.847], [-1.872, 9.748, 6.627], [1.88, 3.248, 6.627], [0.004, 6.498, 6.627], [1.88, 9.748, 6.627], [5.633, 3.248, 6.627], [3.756, 6.497, 6.627], [-5.626, 9.748, 6.628], [-1.874, 3.248, 6.627], [-3.749, 6.497, 6.627], [1.883, 7.579, 8.149], [5.637, 1.077, 8.147], [3.759, 4.329, 8.148], [5.636, 7.58, 8.148], [9.39, 1.078, 8.147], [7.514, 4.329, 8.147], [-1.87, 7.579, 8.148], [1.882, 1.078, 8.148], [0.007, 4.329, 8.148], [0.008, 6.495, 8.929], [-1.871, 9.746, 8.931], [1.883, 3.242, 8.931], [3.763, 6.497, 8.931], [1.887, 9.745, 8.929], [5.638, 3.245, 8.929], [-3.747, 6.497, 8.93], [-5.622, 9.745, 8.931], [-1.867, 3.242, 8.929], [0.006, 8.663, 9.583], [3.759, 2.163, 9.583], [1.882, 5.413, 9.582], [3.759, 8.663, 9.584], [7.512, 2.163, 9.582], [5.635, 5.413, 9.583], [-3.747, 8.663, 9.584], [0.005, 2.162, 9.584], [-1.871, 5.412, 9.582]], "held_atoms": [0, 1, 2, 3, 4, 5, 6, 7, 8, 9, 10, 11, 12, 13, 14, 15, 16, 17, 18, 19, 20, 21, 22, 23, 24, 25, 26], "kicked_atoms": [63], "direction_of_the_kick": [0, 0, 1], "moves_of_over_0.2_Å_by_the_end_of_the_trial_at_7.169_eV": {"Co 63": [0.0, 0.0, 4.75]}}, "run_times": ["r²SCAN relaxation in VASP (81 atoms): 1,209 s on 32 vCPUs (AMD EPYC).", "single point in VASP (r²SCAN), 8 runs (80 to 81 atoms): 310 to 936 s each on 32 vCPUs (AMD EPYC, Intel Xeon).", "single points of a free atom or molecule in VASP, in several spin states (r²SCAN) (1 atoms): 678 s on 16 vCPUs (AMD EPYC).", "a leg of a r²SCAN trajectory in VASP, 19 runs (81 atoms): 2,211 to 14,234 s each on 32 vCPUs (AMD EPYC, Intel Xeon).", "single points in VASP (r²SCAN, r²SCAN+rVV10, PBEsol, RPBE), 2 runs (80 to 81 atoms): 296 to 393 s each on 32 vCPUs (AMD EPYC, Intel Xeon).", "single points of a free atom or molecule in VASP, in several spin states (r²SCAN, r²SCAN+rVV10, PBEsol, RPBE) (1 atoms): 903 s on 16 vCPUs (AMD EPYC).", "r²SCAN single point in VASP, with Bader's charges by critic2 (81 atoms): 294 s on 32 vCPUs (AMD EPYC)."]}